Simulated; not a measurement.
{"formula": "Ba2CdCl6", "space_group": "P2_1/c", "property": "spin–orbit splittings at the band edges", "method": {"name": "r²SCAN with spin–orbit coupling", "program": "dft", "known_error": "In our tests on 11 semiconductors with no atom heavier than tellurium, r²SCAN's split-off energies were typically 5% under the measured ones (in Carrier and Wei, arXiv:cond-mat/0403409), while its gaps are usually too narrow, and its spin splittings have had only one test against measurement (Sakano et al., arXiv:1205.3005)."}, "notes": ["The bands, and so the gap, were made self-consistent with spin–orbit coupling, with no atom moved.", "The crystal has an inversion, which with time reversal keeps every level twofold, so no band's spins are split.", "The remaining notes are on the crystal's structure and ground state.", "The gap of a halide in r²SCAN+rVV10 is typically 25 to 35% too narrow, by our tests."], "values": {"r²SCAN_gap_without_the_coupling_eV": 4.94, "r²SCAN_gap_with_the_coupling_eV": 4.93, "valence_top_at": "Γ", "conduction_bottom_at": "Γ", "valence_spin_splitting_meV": 0, "valence_spin_splitting_coefficient_α_eV_Å": 0, "conduction_spin_splitting_meV": 0, "conduction_spin_splitting_coefficient_α_eV_Å": 0}, "structure": {"cell": {"a": 6.513, "b": 8.124, "c": 11.405, "beta": 122.7}, "sites": [["Ba", "4e", 0.2893, 0.1084, 0.7399], ["Cd", "2a", 0, 0, 0], ["Cl", "4e", 0.1663, 0.0251, 0.2613], ["Cl", "4e", 0.2057, 0.7014, 0.0525], ["Cl", "4e", 0.3869, 0.1639, 0.0493]], "relaxed_in": "r²SCAN+rVV10", "starting_structure": "a calculated one from the Alexandria database"}, "ground_state": {"method": "r²SCAN+rVV10", "program": "dft", "energy_above_hull_meV_per_atom": 12, "magnetic_order": "none"}, "notes_on_the_results": {"notes": ["Without the coupling, neither edge is a threefold level that lies clear of the other bands, so no split-off energy is given."]}, "run_times": {"this_property": ["r²SCAN single point (18 atoms, 24 k-points): 15 s on 4 vCPUs (Intel Xeon).", "r²SCAN single point (18 atoms, 72 k-points): 7 s on 16 vCPUs (AMD EPYC).", "r²SCAN single point with band energies (18 atoms, 24 k-points, bands at 56 k-points): 9 s on 16 vCPUs (AMD EPYC).", "r²SCAN single point with band energies (18 atoms, 24 k-points, bands at 5 k-points): 27 s on 4 vCPUs (Intel Xeon).", "r²SCAN+SOC single point with band energies (18 atoms, 24 k-points, with a search for the band edges over many further k-points): 13 s on 16 vCPUs (AMD EPYC).", "Together these used 11 vCPU-minutes."]}}